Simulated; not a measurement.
{"formula": "Co3TeO6", "space_group": "R3", "property": "surface energy and band edges", "of": {"face": "(1 0 -1 7)", "terminations": ["half a plane of O, with half a plane of Co at 0.38 Å, half a plane of O at 0.55 Å, half a plane of Te at 1.15 Å, half a plane of CoO at 1.30 Å, half a plane of O at 1.43 Å, O at 1.81 Å, half a plane of CoO at 2.10 Å, Co at 2.19 Å, O at 2.36 Å, half a plane of O at 2.58 Å and Te at 2.95 Å beneath it as cut", "half a plane of O, with half a plane of CoO at 0.49 Å, half a plane of O at 1.15 Å, half a plane of CoO at 1.29 Å, half a plane of Te at 1.44 Å, O at 1.81 Å, half a plane of O at 2.04 Å, half a plane of Co at 2.20 Å, CoO at 2.29 Å, half a plane of O at 2.59 Å and O at 2.96 Å beneath it as cut"]}, "method": {"name": "r²SCAN+U (U = 2.3 eV on Co) on a slab", "program": "dft"}, "notes": ["The cut isn't flat, but goes round some atoms.", "The cut breaks 21.7 Co–O (2.04 to 2.26 Å) and 1.7 Te–O (1.96 Å) bonds per nm², for the two new faces together.", "The slab's two sides differ, so its energy and stress are their means, and any pair of numbers is in the order of the terminations.", "With a U, the d or f electrons at a face may have several states, and no other was sought.", "The slab is bare and stoichiometric. A learned potential (PET-OMat) chose its cut.", "The values leave out spin–orbit coupling.", "The remaining notes are on the crystal's structure and ground state.", "In our tests on oxides, the gap in r²SCAN with a U missed measured ones by 0.5 eV on average, and was about as often too wide as too narrow.", "r²SCAN+U can choose the wrong magnetic order, or give one to a crystal that really has none."], "caution": "Some of these results are doubtful; see the notes after them.", "structure": {"cell": {"a": 5.208, "c": 13.8}, "sites": [["Co", "3a", 0, 0, 0], ["Co", "3a", 0, 0, 0.2141], ["Co", "3a", 0, 0, 0.4925], ["Te", "3a", 0, 0, 0.7029], ["O", "9b", 0.033, 0.3347, 0.7736], ["O", "9b", 0.0468, 0.6756, 0.2802]], "relaxed_in": "r²SCAN+U (U = 2.3 eV on Co)", "starting_structure": "a calculated one from the Open Quantum Materials Database", "slab": {"atoms": 180, "thickness_A": 16.3, "surface_cell": {"a": 5.21, "b": 22.97, "gamma": 90.0}}}, "values": {"mean_surface_energy_J_per_m2": null, "ionisation_energy_eV": null, "electron_affinity_eV": null}, "ground_state": {"method": "r²SCAN+U", "program": "dft", "energy_above_hull_meV_per_atom": 7, "magnetic_order": "antiferromagnetic", "kind_of_order_is_decided_in_this_method": false}, "notes_on_the_results": {"notes": ["As cut, the slab has an electric field inside, from a polar cut or from charge that passes between its sides, and it wasn't relaxed. Another termination of this face needn't have one. Such a field tilts a slab's levels, and makes its energy depend on its thickness. Its electrons may also have filled other orbitals than the crystal's, which can itself give a field. So its figures are unreliable, and none is given as a value.", "The remaining notes are on the crystal's structure and ground state.", "The crystal lies 7 meV per atom above another structure of this formula, a measured one (COD 2015468) in space group C2/c.", "The magnetic order is undecided, since the lowest states are too close to rank with confidence.", "The gap depends on the order: in r²SCAN+U and on the same k-points, another state, with a net moment of 3.0 μB per formula unit, has a gap that is 0.21 eV narrower."], "on_the_method": {"known_error": "None applies, since it gives no value."}}, "run_times": {"this_property": ["The learned potential PET-OMat, first guess at the structure, which DFT may not use (20 atoms): 14 s on 4 vCPUs (AMD EPYC).", "The learned potential PET-OMat, screening and relaxations of candidate slabs, 4 runs: from 10 s (at most 96 atoms) to 4.4 min (at most 96 atoms, 7 faces) on 16 vCPUs (AMD EPYC), summing to 11 min.", "r²SCAN+U single point, 5 runs (spin-polarised): from 2.2 min (60 atoms, 16 k-points, cell with vacuum) to 11 min (180 atoms, 4 k-points, cell with vacuum) on 16 vCPUs (AMD EPYC), summing to 31 min.", "r²SCAN+U single point, 2 runs (20 atoms, spin-polarised): 24 s (48 k-points) and 30 s (56 k-points) on 4 vCPUs (AMD EPYC).", "r²SCAN+U single point (180 atoms, 33 k-points, spin-polarised, cell with vacuum): 45 min on 32 vCPUs (AMD EPYC).", "r²SCAN+U single point with band energies (20 atoms, 32 k-points, bands at 1 k-point, spin-polarised): 9 s on 4 vCPUs (AMD EPYC).", "HSE06 single point (20 atoms, 32 k-points, spin-polarised): 32 s on 16 vCPUs (AMD EPYC).", "Together these used 35 vCPU-hours.", "These runs were for 2 cuts of its faces together."]}}